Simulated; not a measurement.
{"formula": "La2CdCoO6", "space_group": "R-3", "property": "band gap", "method": {"name": "HSE06, without phonons or spin–orbit coupling", "program": "dft", "known_error": "In our tests on 44 magnetic insulators of 3d metals, HSE06 missed the measured gap, mostly an edge of absorption, by 0.7 eV on average, and was usually too wide."}, "notes": ["Whether the gap is direct is judged in the zone of the magnetic cell, which is twice as large as the crystal's primitive cell and folds its bands.", "Excitations within a partly filled d shell can absorb light far below this gap.", "The remaining notes are on the crystal's structure and ground state.", "r²SCAN+U can choose the wrong magnetic order, or give one to a crystal that really has none."], "values": {"band_gap_eV": 2.77, "gap_type": "direct", "least_direct_gap_eV": 2.77, "sizes_of_the_largest_moments_within_atomic_spheres_μB": {"Co": 1.05}}, "structure": {"cell": {"a": 5.752, "c": 13.309}, "sites": [["La", "6c", 0, 0, 0.2561], ["Cd", "3a", 0, 0, 0], ["Co", "3b", 0, 0, 0.5], ["O", "18f", 0.0384, 0.4334, 0.2477]], "relaxed_in": "r²SCAN+U (U = 2.3 eV on Co)", "starting_structure": "a calculated one from the Alexandria database"}, "ground_state": {"method": "r²SCAN+U", "program": "dft", "energy_above_hull_meV_per_atom": 46, "band_gap_eV": 1.83, "magnetic_order": "antiferromagnetic"}, "run_times": {"this_property": ["HSE06 single point with band energies (20 atoms, 32 k-points, bands at 1 k-point, spin-polarised): 1.9 min on 16 vCPUs (AMD EPYC)."]}}